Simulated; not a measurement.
{"formula": "NiAuGa", "space_group": "C2/m", "property": "Mössbauer parameters", "of": {"nucleus": "197Au"}, "method": {"name": "r²SCAN", "program": "dft", "known_error": "Those of linear gold(I) were 11 to 38% too small, and those of square-planar gold(III) up to 1.9 mm/s off, most of all where the measured one is near zero."}, "notes": ["Spin–orbit coupling is left out, which can move the gradients at and beside Au. In our tests it moved some heavy elements' by next to nothing, and Bi's in Bi₂Se₃ by over half."], "values": {"sites": {"Au": {"isomer_shift_mm_per_s": null, "quadrupole_splitting_mm_per_s": -1.96, "Vzz_1e21_V_per_m2": -18.1, "asymmetry": 0.35, "Vzz_axis": "at 25° to its shortest bond (to Ga)"}}}, "structure": {"cell": {"a": 5.318, "b": 5.34, "c": 6.151, "beta": 95.45}, "sites": [["Ni", "4g", 0, 0.2486, 0], ["Au", "4i", 0.2854, 0, 0.3346], ["Ga", "4i", 0.2224, 0, 0.7487]], "relaxed_in": "r²SCAN", "starting_structure": "a calculated one from the Alexandria database"}, "ground_state": {"method": "r²SCAN", "program": "dft", "energy_above_hull_meV_per_atom": 51, "magnetic_order": "none"}, "notes_on_the_results": {"notes": ["The parameters are for atoms at rest. Velocities are for the γ ray of 77.3 keV. The splitting has the sign of eQVzz, for the ground level's tabulated quadrupole moment Q of +547 mb (Stone, IAEA, INDC(NDS)-0833, 2021).", "At Au the isomer shift comes out as +2.13 mm/s.", "By Löwdin's projections in the DFT code, Au's d orbitals hold 9.61 electrons, and dxy + dx²−y² − (dxz + dyz)/2 − dz² is 0.00, with z along the axis of Vzz. These counts move charge from anions to cations, so they compare only between sites with like neighbours, and to about 0.03 electron. A positive imbalance makes Vzz more positive, but uneven p orbitals, which aren't counted, often outweigh it.", "The isomer shift is against a source in Pt, from the density at the nucleus by a straight line that is fitted to the measured shifts of 12 sites. It misses those by nearly a fifth of their range, so the shift isn't given as a value."]}, "run_times": {"this_property": ["r²SCAN single point with electric field gradients (6 atoms, 4,608 k-points): 30 s on 16 vCPUs (Intel Xeon).", "r²SCAN single point with electric field gradients on a coarser k-mesh as a check (6 atoms, 2,312 k-points): 64 s on 4 vCPUs (Intel Xeon).", "r²SCAN single point (6 atoms, 1,014 k-points): 38 s on 4 vCPUs (AMD EPYC).", "Together these used 15 vCPU-minutes."]}}